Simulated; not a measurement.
{"formula": "UCo5", "space_group": "R-3m", "property": "Bader charges", "method": {"name": "r²SCAN, with Bader's analysis of the density", "program": "our DFT code", "known_error": "In our tests on over 100 crystals, our DFT code's and VASP's mean charges of an element differed by 0.01 e in the median, and by about 0.3 e at most, in perchlorates, where our DFT code's match a calculation with all the electrons."}, "notes": ["Sites are numbered by element in the order of the structure's list, and are given only where an element's atoms differ by 0.05 e or more.", "A Bader charge is not an oxidation state: in a salt it's usually smaller, and in an alloy it also counts how the atoms share the space.", "Our own script averages the atoms' charges, and gives any maximum of the density on a bond between two like atoms of a non-metal or metalloid to those atoms.", "Electrons between the atoms, as in an electride, count as an atom's unless the density has a maximum there.", "The values leave out spin–orbit coupling.", "The remaining notes are on the crystal's structure and ground state.", "r²SCAN puts the magnetic metals Cr, Fe and Co too low in energy beside many of their compounds, so one that has been made can seem unstable, most of all where that element is among its competing phases.", "A partly filled 5f shell has several states in r²SCAN, and a calculation can end in one that is up to 0.1 eV per atom above the lowest, with another gap and another ranking of the magnetic orders. In our tests, r²SCAN's volumes for metals with moments on uranium ran from 4% too small to 7% too large.", "DFT can miss strong correlation in the 5f bands of uranium, so the real states at the Fermi level may be quite different.", "r²SCAN can give a metal moments that are too large, or that the real one lacks, and can choose the wrong order."], "caution": "The crystal's structure or ground state is in some doubt; see the notes after the results.", "values": {"mean_charges_e": {"U": 1.24, "Co": -0.25}, "charges_of_unlike_sites_e": {"U1": 1.33, "U2": 1.19, "Co1": -0.34, "Co2": -0.3, "Co3": 0.01, "Co4": -0.22, "Co5": -0.3}, "mean_basin_volumes_Å3": {"U": 18.5, "Co": 12.1}}, "structure": {"cell": {"a": 4.747, "c": 36.324}, "sites": [["U", "3a", 0, 0, 0], ["U", "6c", 0, 0, 0.1007], ["Co", "6c", 0, 0, 0.2207], ["Co", "6c", 0, 0, 0.3337], ["Co", "6c", 0, 0, 0.4656], ["Co", "9d", 0.5, 0, 0.5], ["Co", "18h", 0.1647, 0.8353, 0.3902]], "relaxed_in": "r²SCAN", "starting_structure": "a measured one from the Crystallography Open Database"}, "ground_state": {"method": "r²SCAN", "program": "our DFT code", "energy_above_hull_meV_per_atom": 35, "magnetic_order": "ferrimagnetic"}, "notes_on_the_results": {"notes": ["The remaining notes are on the crystal's structure and ground state.", "The crystal's relaxation moved far from the starting structure.", "Learned potentials relaxed some other structures of this formula and put them higher, and DFT didn't calculate them, so one may still be lower.", "The ground state's moments on uranium are the spins alone, without the orbital moments that spin–orbit coupling brings. The real moments on uranium, and their order, may be quite different, and in many such metals they vanish."]}, "run_times": {"this_property": ["Our DFT code, r²SCAN single point with Bader charges (18 atoms, 432 k-points, spin-polarised): 3.2 min on 16 vCPUs (Intel Xeon)."]}}